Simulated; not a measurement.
{"formula": "CCl2F2", "space_group": "Fdd2", "property": "Bader charges", "method": {"name": "r²SCAN+rVV10, with Bader's analysis of the density", "program": "our DFT code", "known_error": "In our tests on over 100 crystals, our DFT code's and VASP's mean charges of an element differed by 0.01 e in the median, and by about 0.3 e at most, in perchlorates, where our DFT code's match a calculation with all the electrons."}, "notes": ["A Bader charge is not an oxidation state: in a salt it's usually smaller, and in an alloy it also counts how the atoms share the space.", "Our own script averages the atoms' charges, and gives any maximum of the density on a bond between two like atoms of a non-metal or metalloid to those atoms.", "The remaining notes are on the crystal's structure and ground state.", "In a crystal of molecules, the gap in r²SCAN+rVV10 was typically 35 to 45% narrower than by G₀W₀ in our tests."], "structure": {"cell": {"a": 10.112, "b": 14.716, "c": 5.047}, "sites": [["C", "8a", 0, 0, 0], ["Cl", "16b", 0.1151, 0.215, 0.4459], ["F", "16b", 0.0379, 0.0684, 0.8438]], "relaxed_in": "r²SCAN+rVV10", "starting_structure": "a calculated one from the Materials Project"}, "values": {"mean_charges_e": {"C": 1.59, "Cl": -0.13, "F": -0.66}, "mean_basin_volumes_Å3": {"C": 3.8, "Cl": 29.4, "F": 15.6}}, "ground_state": {"method": "r²SCAN+rVV10", "program": "our DFT code", "energy_above_hull_meV_per_atom": 29, "magnetic_order": "none"}, "run_times": {"this_property": ["Our DFT code, r²SCAN+rVV10 single point with Bader charges (10 atoms, 240 k-points): 31 s on 4 vCPUs (AMD EPYC)."]}}